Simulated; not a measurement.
{"formula": "Mg4Pd15Cu", "space_group": "P4/mmm", "property": "electric field gradients and quadrupole couplings", "method": {"name": "r²SCAN", "program": "our DFT code", "known_error": "In our tests on 74 crystals, 83 quadrupole couplings of various elements lay typically 10% from the measured ones, and within 25% four times in five, though small ones can be far off."}, "notes": ["The gradients are for atoms at rest. Vzz is the tensor's principal value of largest size. A coupling is the size of eQVzz/h, for the isotope's tabulated quadrupole moment Q (Stone, IAEA, INDC(NDS)-0833, 2021). A site's number counts its element's sites in the structure's order."], "caution": "Some of these results are doubtful; see the notes after them.", "structure": {"cell": {"a": 3.912, "c": 19.58}, "sites": [["Mg", "2g", 0, 0, 0.1965], ["Mg", "2g", 0, 0, 0.3987], ["Pd", "1c", 0.5, 0.5, 0], ["Pd", "2e", 0, 0.5, 0.5], ["Pd", "2h", 0.5, 0.5, 0.1966], ["Pd", "2h", 0.5, 0.5, 0.3986], ["Pd", "4i", 0, 0.5, 0.0956], ["Pd", "4i", 0, 0.5, 0.2975], ["Cu", "1a", 0, 0, 0]], "relaxed_in": "r²SCAN", "starting_structure": "a calculated one from the Alexandria database"}, "values": {"sites": {"Mg1": {"Vzz_1e21_V_per_m2": -0.01}, "Mg2": {"Vzz_1e21_V_per_m2": 0.04, "asymmetry": 0.0, "isotope": "25Mg", "quadrupole_coupling_size_MHz": 0.205, "highest_NQR_line_MHz": 0.062}, "Pd1": {"Vzz_1e21_V_per_m2": 1.2, "asymmetry": 0.0, "isotope": "105Pd", "quadrupole_coupling_size_MHz": 19.1, "highest_NQR_line_MHz": 5.74}, "Pd2": {"Vzz_1e21_V_per_m2": -4.17, "asymmetry": 0.24, "isotope": "105Pd", "quadrupole_coupling_size_MHz": 66.5, "highest_NQR_line_MHz": 19.7}, "Pd3": {"Vzz_1e21_V_per_m2": -3.96, "asymmetry": 0.0, "isotope": "105Pd", "quadrupole_coupling_size_MHz": 63.1, "highest_NQR_line_MHz": 18.9}, "Pd4": {"Vzz_1e21_V_per_m2": -4.89, "asymmetry": 0.0, "isotope": "105Pd", "quadrupole_coupling_size_MHz": 78.0, "highest_NQR_line_MHz": 23.4}, "Pd5": {"Vzz_1e21_V_per_m2": -1.24, "asymmetry": 0.96, "isotope": "105Pd", "quadrupole_coupling_size_MHz": 19.7, "highest_NQR_line_MHz": 5.26}, "Pd6": {"Vzz_1e21_V_per_m2": -4.18, "asymmetry": 0.21, "isotope": "105Pd", "quadrupole_coupling_size_MHz": 66.7, "highest_NQR_line_MHz": 19.9}, "Cu": {"Vzz_1e21_V_per_m2": -0.27, "asymmetry": 0.0, "Vzz_axis": "along c", "isotope": "63Cu", "quadrupole_coupling_size_MHz": 1.43, "highest_NQR_line_MHz": 0.713}}}, "ground_state": {"method": "r²SCAN", "program": "our DFT code", "energy_above_hull_meV_per_atom": 14, "magnetic_order": "none"}, "notes_on_the_results": {"notes": ["At Cu, a coarser mesh of k-points changes the gradient by 7%.", "By Löwdin's projections, Cu's d orbitals hold 9.77 electrons, and dxy + dx²−y² − (dxz + dyz)/2 − dz² is 0.00, with z along the axis of Vzz. These counts move charge from anions to cations, so they compare only between sites with like neighbours, and to about 0.03 electron. A positive imbalance makes Vzz more positive, but uneven p orbitals, which aren't counted, often outweigh it.", "The gradient at Pd1, Pd2, Pd3, Pd4, Pd5 and Pd6 is what is left of large parts that cancel. In our repeats of gradients over 0.3 × 10²¹ V/m² that passed our other checks, our DFT code's and VASP's sizes differed by over a quarter at 3 of 36 sites of Pd and 12 of 55 of Pt.", "At Mg1, Mg2, Pd1, Pd2, Pd3, Pd4, Pd5 and Pd6, a coarser mesh of k-points may change the gradient by up to a quarter, or by 0.04 × 10²¹ V/m² where it is small.", "At Mg1 the asymmetry comes out as 0.00, and 25Mg's coupling and highest NQR line as 0.041 and 0.012 MHz. Only Vzz is given as a value, and it shows only that the gradient is near zero, since in a metal so small a one may be mostly the k-mesh's noise.", "Where the asymmetry is near 1, Vzz's sign and axis say little."]}, "run_times": {"this_property": ["Our DFT code, r²SCAN single point with electric field gradients, 2 runs (20 atoms): 19 s (324 k-points) and 39 s (676 k-points) on 16 vCPUs (Intel Xeon).", "Our DFT code, r²SCAN single point (20 atoms, 864 k-points): 72 s on 16 vCPUs (Intel Xeon).", "Together these used 35 vCPU-minutes."]}}